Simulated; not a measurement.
{"formula": "Ni3(P2O7)2", "space_group": "P2_1/c", "property": "electric field gradients and quadrupole couplings", "method": {"name": "r²SCAN+U (U = 2.4 eV on Ni)", "program": "our DFT code", "known_error": "In our tests on 74 crystals, none a known magnet or with a U, 83 quadrupole couplings lay typically 10% from the measured ones, but small ones can be far off, and in four salts with nearly degenerate d orbitals Fe's Mössbauer splittings were mostly 1.6 to 3 times too large."}, "notes": ["The gradients are for atoms at rest. Vzz is the tensor's principal value of largest size. A coupling is the size of eQVzz/h, for the isotope's tabulated quadrupole moment Q (Stone, IAEA, INDC(NDS)-0833, 2021). A site's number counts its element's sites in the structure's order.", "The gradients are those of the magnetic state, whose order, uneven filling of the orbitals or slight distortion can give a site a gradient or an asymmetry that the structure's symmetry forbids. Where it makes a site's atoms differ, the largest is given. An NQR line leaves out the hyperfine field of that order, which would split it.", "The remaining notes are on the crystal's structure and ground state.", "r²SCAN+U can choose the wrong magnetic order, or give one to a crystal that really has none."], "caution": "Some of these results are doubtful; see the notes after them.", "structure": {"cell": {"a": 6.989, "b": 7.823, "c": 9.256, "beta": 110.27}, "sites": [["Ni", "2a", 0, 0, 0], ["Ni", "4e", 0.1869, 0.1261, 0.5224], ["P", "4e", 0.1092, 0.7165, 0.8012], ["P", "4e", 0.4044, 0.0463, 0.2948], ["O", "4e", -0.0096, 0.7168, 0.6257], ["O", "4e", 0.026, 0.5834, 0.8877], ["O", "4e", 0.1408, 0.6138, 0.3775], ["O", "4e", 0.2777, 0.1189, 0.1386], ["O", "4e", 0.3212, 0.6422, 0.8045], ["O", "4e", 0.3823, 0.1515, 0.4271], ["O", "4e", 0.371, 0.5178, 0.1811]], "relaxed_in": "r²SCAN+U (U = 2.4 eV on Ni)", "starting_structure": "a calculated one from the Alexandria database"}, "values": {"sites": {"Ni1": {"Vzz_1e21_V_per_m2": -6.29, "asymmetry": 0.23, "isotope": "61Ni", "quadrupole_coupling_size_MHz": 24.6, "highest_NQR_line_MHz": 12.4}, "Ni2": {"Vzz_1e21_V_per_m2": 1.75, "asymmetry": 0.47, "isotope": "61Ni", "quadrupole_coupling_size_MHz": 6.84, "highest_NQR_line_MHz": 3.54}, "P1": {"Vzz_1e21_V_per_m2": 4.97, "asymmetry": 0.72}, "P2": {"Vzz_1e21_V_per_m2": 6.11, "asymmetry": 0.3}, "O1": {"Vzz_1e21_V_per_m2": -11.4, "asymmetry": 0.65, "Vzz_axis": "at 87° to its shortest bond (to P)", "isotope": "17O", "quadrupole_coupling_size_MHz": 7.08, "highest_NQR_line_MHz": 1.99}, "O2": {"Vzz_1e21_V_per_m2": -10.5, "asymmetry": 0.65, "Vzz_axis": "at 82° to its shortest bond (to P)", "isotope": "17O", "quadrupole_coupling_size_MHz": 6.48, "highest_NQR_line_MHz": 1.82}, "O3": {"Vzz_1e21_V_per_m2": 8.95, "asymmetry": 0.48, "Vzz_axis": "at 16° to its shortest bond (to P)", "isotope": "17O", "quadrupole_coupling_size_MHz": 5.54, "highest_NQR_line_MHz": 1.6}, "O4": {"Vzz_1e21_V_per_m2": 8.72, "asymmetry": 0.7, "Vzz_axis": "towards a neighbouring P", "isotope": "17O", "quadrupole_coupling_size_MHz": 5.4, "highest_NQR_line_MHz": 1.5}, "O5": {"Vzz_1e21_V_per_m2": 13.1, "asymmetry": 0.49, "Vzz_axis": "at 23° to its shortest bond (to P)", "isotope": "17O", "quadrupole_coupling_size_MHz": 8.13, "highest_NQR_line_MHz": 2.34}, "O6": {"Vzz_1e21_V_per_m2": 11.2, "asymmetry": 0.89, "Vzz_axis": "at 35° to its shortest bond (to P)", "isotope": "17O", "quadrupole_coupling_size_MHz": 6.96, "highest_NQR_line_MHz": 1.87}, "O7": {"Vzz_1e21_V_per_m2": 10.0, "asymmetry": 0.59, "Vzz_axis": "at 30° to its shortest bond (to P)", "isotope": "17O", "quadrupole_coupling_size_MHz": 6.19, "highest_NQR_line_MHz": 1.75}}}, "ground_state": {"method": "r²SCAN+U", "program": "our DFT code", "energy_above_hull_meV_per_atom": 91, "magnetic_order": "ferromagnetic", "kind_of_order_is_decided_in_this_method": false}, "notes_on_the_results": {"notes": ["By Löwdin's projections, O1's p orbital along the axis of Vzz holds 1.86 electrons, and the two across it 1.63 each on average; O5's p orbital along the axis of Vzz holds 1.49 electrons, and the two across it 1.80 each on average; O6's p orbital along the axis of Vzz holds 1.51 electrons, and the two across it 1.76 each on average. These counts move charge from anions to cations, so they compare only between sites with like neighbours, and to about 0.03 electron. In our tests such counts followed large changes of a gradient, but not always those of about 10%.", "The gradient at Ni1 and Ni2 is less sure than the known error says. In our repeats of gradients over 0.3 × 10²¹ V/m² that passed our other checks, our DFT code's and VASP's sizes differed by over a quarter at 17 of 48 sites of Ni and 12 of 44 of Ir, against 4% of all others.", "At Ni1, Ni2, P1 and P2, a coarser mesh of k-points may change the gradient by up to a quarter, or by 0.04 × 10²¹ V/m² where it is small.", "Where the asymmetry is near 1, Vzz's sign and axis say little.", "The remaining notes are on the crystal's structure and ground state.", "The magnetic order is undecided, since the lowest states are too close to rank with confidence.", "The electrons with a U may settle in several states, and this is the lowest that a search found in this cell.", "The crystal comes out as a metal with its U, which suits insulators: a U favours moments, and an order of charges or orbitals that would open a gap can be missed."]}, "run_times": {"this_property": ["Our DFT code, r²SCAN+U single point with electric field gradients, 2 runs (42 atoms, spin-polarised): 1.7 min (120 k-points) and 2.8 min (216 k-points) on 16 vCPUs (AMD EPYC).", "Our DFT code, r²SCAN+U single point (42 atoms, 192 k-points, spin-polarised): 3.3 min on 16 vCPUs (AMD EPYC).", "Together these used 2.1 vCPU-hours."]}}